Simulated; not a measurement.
{"formula": "CaHf2Ir3", "space_group": "P4/mmm", "property": "phonon-limited electrical resistivity", "method": {"name": "An attempt at harmonic phonons and their coupling to each spin's electrons by linear response in PBEsol, without spin–orbit coupling", "program": "dft", "known_error": "It leaves out magnons and disorder of the spins, and in our tests it gave 0.24 to 0.79 times the measured resistivities of seven magnets that are ordered at 300 K, and Fe's current a polarisation of 21%, against 77% measured in a film (arXiv:2412.20531)."}, "notes": ["It's in PBEsol since we don't run r²SCAN's linear response on magnets."], "caution": "The crystal's structure or ground state is in some doubt; see the notes after the results.", "values": {"resistivity_300K_microohm_cm": null}, "structure": {"cell": {"a": 3.214, "c": 10.696}, "sites": [["Ca", "1a", 0, 0, 0], ["Hf", "2g", 0, 0, 0.3376], ["Ir", "1d", 0.5, 0.5, 0.5], ["Ir", "2h", 0.5, 0.5, 0.2005]], "relaxed_in": "r²SCAN", "starting_structure": "a calculated one from the Alexandria database"}, "ground_state": {"method": "r²SCAN", "program": "dft", "energy_above_hull_meV_per_atom": 0, "magnetic_order": "ferromagnetic", "kind_of_order_is_decided_in_this_method": false}, "notes_on_the_results": {"notes": ["No value is given. PBEsol loses its moments, so the response would be of another state than the ground state's. Either state may be the real one.", "The remaining notes are on the crystal's structure and ground state.", "The magnetic order is undecided, since the lowest states are too close to rank with confidence. DFT often gives a metal weak moments that the real one lacks, so this one's may not be real."]}, "run_times": {"this_property": ["PBEsol single point, 3 runs (6 atoms): from 9 s (100 k-points, spin-polarised) to 22 s (768 k-points, spin-polarised) on 4 vCPUs (Intel Xeon), summing to 42 s.", "PBEsol relaxation (6 atoms, 384 k-points, 6 steps): 13 s on 4 vCPUs (Intel Xeon).", "Together these used 3.7 vCPU-minutes."]}}